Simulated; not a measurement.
{"material": "amorphous TiO₂", "defect": "interstitial Al", "method": "These results are calculated by density functional theory, in the hybrid HSE06 unless a key names another functional. The film is modelled by 6 periodic cells, with no surface, which were chosen from 8 for a low energy and a wide gap. First the learned potential PET-MAD-S 1.6 quenched them from the melt at about 50 K/ps, with springs to keep hot anions from pairing. r²SCAN then aged each by keeping whichever of over 100 local disturbances lowered it, and r²SCAN+rVV10 relaxed it to zero stress. Plain r²SCAN then relaxed its atoms once more. Each site is a random hollow of a cell. The film only relaxes about the defect, and isn't melted or annealed with it, so an impurity that was there during growth may be bonded otherwise. The search can move the defect by a bond or more, and to another place at each charge. Our plane-wave PAW DFT code relaxed each charge at fixed volume and spin, first in r²SCAN (500 eV) from distorted starts and from the neighbouring charges' structures, and then in HSE06 (450 eV) from the best of those, at Γ. Spin–orbit coupling and zero-point motion are left out. Charged cells have Kumagai and Oba's correction, and vertical levels that of Gake et al., both in our own code, with the film's dielectric constants from perturbation theory in r²SCAN, at Γ in one to three of its cells.", "known_error": "In our tests, mostly on vacancies, H and main-group guests in oxides and nitrides, a site's thermodynamic level in HSE06 moved by 0.05 eV in VASP at the same structures (root mean square), by 0.2 in a cell four times as large, and by 0.2 with 60% more starts, which moved a mean of six sites by 0.1. Most hardly moved, and a few by 1 eV or more. Those starts moved HSE06's vertical levels by 0.4 eV, and formation energies in both HSE06 and r²SCAN by 0.2, apart from two sites in Si₃N₄. Where we compared them, HSE06's gaps of such cells lay from about 1.5 eV under measured ones (SiO₂ and AlN) to about 1 over (Nb₂O₅), so whether a level near an edge is in a real film's gap isn't settled.", "check_against_measurements": "In HSE06, eleven vertical levels in amorphous oxides were 0.9 eV from measured absorption, photoemission and detrapping energies (root mean square), which misses our bar of 0.6, though an absorption also has the attraction that these leave out. The error in a change was 1.2 eV, against 2.1 for predicting none. HSE06's thermodynamic levels in two silicate glasses failed against redox potentials in melts: under 80% of pairs were in order, and changes were worse than predicting none. A melt compensates each charge and these cells don't, and the errors follow the defect's charge, by about 1 eV for each unit.", "definitions": "A level is the Fermi level at which two relaxed charges are equal in energy, whatever barrier lies between them. A vertical level keeps the atoms of its first charge, and has no attraction between electron and hole. Each method's edges are its own highest filled and lowest empty levels of the same cell with nothing added. They can be tail states, and they and the film's own traps can lie on the miscoordinated atoms that a fast quench leaves. U is the level at which a charge gains an electron less that at which it loses one. It is given only at sites where every carrier is on or beside the defect, and the spin on the Al changes in both steps with no bond between anions made or broken, so its mean needn't be the difference of the mean levels. A carrier counts as spread if under about half of it lies in a sphere of 15 atoms' volume. So small a cell can't hold a shallow, hydrogen-like state. A state with no unpaired electron is spin-restricted. Each method has its own state of each charge, which is the lowest that it found, except that one with a spread carrier has to be 0.7 eV lower to count, and one with a carrier trapped elsewhere 0.5 eV. Charges that weren't tried can be lower, as the film itself can trap further carriers. A bond is any contact within 0.45 Å of the covalent radii's sum that no third atom bridges at over 80°. Formation energies have the Fermi level at the method's own valence edge, and exchange atoms with fcc Al. They leave out what the glass itself gained, where undoing the defect shows a gain. If the Al held all the change, its formal valence would be the charge. An atom's spin or share is that in its Voronoi cell.", "charges_tried": ["+3", "+2", "+1"], "site": "4 of 6", "place_angstrom": [7.54, 1.83, 2.32], "the_host_cells_atoms_by_number_of_bonds_in_r2scan": {"O": {"2": 16, "3": 46, "4": 10}, "Ti": {"4": 2, "5": 7, "6": 22, "7": 5}}, "structure_before_relaxing_made_from_the_r2scan_host": {"lattice_angstrom": [[10.589, 0.21, 0.247], [0.209, 10.843, 0.093], [0.248, 0.098, 10.787]], "positions_angstrom": {"O1": [4.36, 4.48, 0.69], "O2": [4.4, 3.55, 3.91], "O3": [6.6, 5.68, 9.8], "O4": [8.26, 1.69, 6.59], "O5": [0.23, 1.23, 9.55], "O6": [7.53, 3.65, 0.26], "O7": [5.27, 7.75, 9.95], "O8": [6.3, 8.4, 4.4], "O9": [2.71, 1.0, 9.96], "O10": [9.65, 1.86, 1.42], "O11": [5.15, 6.38, 3.42], "O12": [9.17, 4.1, 5.79], "O13": [9.73, 1.47, 4.36], "O14": [2.16, 7.64, 7.29], "O15": [6.7, 1.44, 4.33], "O16": [5.92, 8.26, 1.43], "O17": [1.65, 4.91, 0.65], "O18": [1.21, 3.0, 5.16], "O19": [9.97, 8.36, 7.82], "O20": [5.02, 11.01, 8.32], "O21": [1.53, 2.36, 2.55], "O22": [9.52, 4.67, 0.93], "O23": [6.15, 6.33, 6.13], "O24": [5.36, 10.74, 5.59], "O25": [3.48, 8.51, 4.7], "O26": [8.58, 3.46, 3.26], "O27": [1.55, 10.95, 1.4], "O28": [8.72, 2.81, 9.04], "O29": [8.7, 8.13, 2.75], "O30": [2.65, 4.91, 3.05], "O31": [4.94, 8.17, 7.07], "O32": [1.84, 6.01, 9.26], "O33": [10.25, 10.26, 3.14], "O34": [4.23, 5.68, 8.46], "O35": [10.91, 2.48, 7.53], "O36": [5.1, 2.55, 6.89], "O37": [10.17, 9.68, 0.49], "O38": [9.34, 7.13, 9.93], "O39": [0.26, 6.91, 0.8], "O40": [6.67, 3.71, 5.25], "O41": [6.74, 1.2, 0.63], "O42": [2.88, 9.31, 10.65], "O43": [2.73, 1.71, 7.47], "O44": [11.11, 8.79, 5.41], "O45": [5.82, 2.89, 9.52], "O46": [7.45, 5.16, 7.65], "O47": [3.3, 1.69, 4.91], "O48": [8.9, 10.67, 8.82], "O49": [8.42, 9.99, 5.31], "O50": [7.3, 6.3, 1.31], "O51": [4.2, 1.84, 1.37], "O52": [4.95, 10.31, 0.23], "O53": [2.67, 10.22, 6.71], "O54": [0.58, 3.67, 9.79], "O55": [10.02, 5.3, 8.28], "O56": [1.89, 4.13, 7.5], "O57": [6.98, 10.3, 2.7], "O58": [10.8, 6.26, 3.55], "O59": [3.26, 3.32, 9.47], "O60": [7.68, 5.84, 3.73], "O61": [0.97, 5.72, 5.89], "O62": [1.43, 8.18, 2.59], "O63": [10.82, 11.07, 6.74], "O64": [1.62, 10.93, 4.31], "O65": [6.15, 3.85, 2.23], "O66": [8.93, 6.74, 6.02], "O67": [0.88, 9.55, 8.85], "O68": [3.35, 6.85, 1.35], "O69": [7.35, 7.69, 8.48], "O70": [3.64, 5.91, 5.79], "O71": [7.95, 9.17, 10.67], "O72": [3.68, 9.83, 2.31], "Ti73": [6.67, 10.25, 0.93], "Ti74": [4.72, 7.19, 5.14], "Ti75": [4.5, 4.93, 2.55], "Ti76": [3.33, 4.97, 10.17], "Ti77": [9.33, 1.34, 7.91], "Ti78": [10.54, 7.0, 5.12], "Ti79": [0.19, 1.1, 2.45], "Ti80": [3.29, 0.39, 0.86], "Ti81": [7.06, 7.41, 10.6], "Ti82": [7.59, 5.26, 5.56], "Ti83": [10.26, 8.7, 2.05], "Ti84": [9.67, 3.01, 10.75], "Ti85": [5.87, 6.61, 8.03], "Ti86": [2.47, 3.14, 3.86], "Ti87": [4.48, 9.92, 6.96], "Ti88": [1.69, 1.22, 5.97], "Ti89": [2.62, 5.83, 7.33], "Ti90": [1.63, 6.22, 1.99], "Ti91": [8.24, 2.57, 4.84], "Ti92": [4.11, 8.37, 0.59], "Ti93": [1.15, 9.03, 7.07], "Ti94": [7.24, 4.03, 9.18], "Ti95": [2.43, 9.41, 3.56], "Ti96": [5.74, 2.72, 0.76], "Ti97": [8.95, 6.79, 8.0], "Ti98": [1.48, 10.5, 10.35], "Ti99": [6.82, 10.24, 4.49], "Ti100": [10.8, 4.31, 6.84], "Ti101": [9.6, 9.2, 9.55], "Ti102": [10.9, 5.87, 10.48], "Ti103": [1.59, 2.42, 8.87], "Ti104": [5.2, 2.29, 5.07], "Ti105": [4.44, 1.93, 8.4], "Ti106": [7.01, 7.44, 2.92], "Ti107": [10.11, 10.49, 5.02], "Ti108": [7.96, 4.62, 2.05], "Al109": [7.54, 1.83, 2.32]}}, "gap_in_hse06_ev": 4.23, "gap_in_r2scan_ev": 2.96, "levels": [{"charges": "+3/+2", "above_valence_edge_in_hse06_ev": 3.41, "below_conduction_edge_in_hse06_ev": 0.82, "above_valence_edge_in_r2scan_ev": 2.85, "notes_on_hse06": ["Here a carrier lies mainly on the film's atoms beyond the defect's first neighbours at charge +2, in a trap that the film has anyway or that the defect made."]}, {"charges": "+2/+1", "above_valence_edge_in_hse06_ev": 3.53, "below_conduction_edge_in_hse06_ev": 0.71, "above_valence_edge_in_r2scan_ev": 2.86, "notes_on_hse06": ["Here a carrier lies mainly on the film's atoms beyond the defect's first neighbours at charge +2 and +1, in a trap that the film has anyway or that the defect made."]}], "states_in_hse06": [{"charge": "+3", "unpaired_electrons": 0, "lowest_of_the_charges_tried_at_fermi_levels": "below 3.41 eV", "formation_energy_in_r2scan_ev": -10.94, "correction_included_in_hse06_ev": 0.7, "bonds_of_the_added_Al": "O at 1.84, O at 1.86, O at 1.89, O at 1.92, O at 1.96, O at 2.31 Å", "unpaired_electrons_tried_in_either_method": [0], "starts": {"HSE06": 1, "r²SCAN": 6}, "largest_force_ev_per_angstrom": 0.031, "relaxed_positions_of_atoms_that_moved_over_0.15_angstrom": {"O7": [5.31, 7.77, 10.12], "O10": [9.39, 1.63, 1.5], "O13": [9.42, 1.34, 4.16], "O15": [6.65, 1.43, 4.13], "O16": [6.0, 8.44, 1.56], "O21": [1.39, 2.41, 2.59], "O26": [8.2, 3.16, 3.08], "O41": [6.67, 1.34, 1.07], "O51": [4.08, 1.91, 1.28], "O57": [7.49, 10.46, 2.71], "O64": [1.51, 11.0, 4.23], "O65": [6.01, 3.96, 2.14], "O68": [3.44, 6.84, 1.51], "Ti91": [8.29, 2.65, 5.04], "Ti96": [5.57, 2.87, 0.73], "Al109": [7.78, 1.44, 2.53]}}, {"charge": "+2", "unpaired_electrons": 1, "carriers": "some trapped elsewhere in the film", "lowest_of_the_charges_tried_at_fermi_levels": "above 3.41 eV and below 3.53 eV", "formation_energy_in_r2scan_ev": -8.09, "correction_included_in_hse06_ev": 0.49, "bonds_of_the_added_Al": "O at 1.83, O at 1.85, O at 1.89, O at 1.92, O at 1.95 Å", "atoms_with_most_spin": [{"atom": "Ti88", "spin": 0.85, "from_the_added_atom_angstrom": 5.8, "bonds": "O at 1.99, O at 2.08, O at 2.10, O at 2.11, O at 2.12, O at 2.19, O at 2.29 Å"}], "unpaired_electrons_tried_in_either_method": [1], "starts": {"HSE06": 2, "r²SCAN": 9}, "largest_force_ev_per_angstrom": 0.024, "relaxed_positions_of_atoms_that_moved_over_0.15_angstrom": {"O2": [4.38, 3.71, 3.95], "O7": [5.31, 7.77, 10.1], "O10": [9.38, 1.62, 1.5], "O13": [9.46, 1.35, 4.2], "O15": [6.64, 1.43, 4.12], "O16": [6.0, 8.44, 1.55], "O21": [1.35, 2.4, 2.6], "O26": [8.2, 3.15, 3.07], "O41": [6.65, 1.35, 1.05], "O47": [3.39, 1.7, 4.73], "O51": [4.07, 1.92, 1.29], "O57": [7.47, 10.46, 2.7], "O65": [6.0, 3.95, 2.14], "O68": [3.43, 6.85, 1.49], "Ti75": [4.42, 5.08, 2.5], "Ti91": [8.31, 2.66, 5.04], "Ti96": [5.56, 2.89, 0.71], "Al109": [7.75, 1.44, 2.51]}}, {"charge": "+1", "unpaired_electrons": 2, "carriers": "some trapped elsewhere in the film", "lowest_of_the_charges_tried_at_fermi_levels": "above 3.53 eV", "formation_energy_in_r2scan_ev": -5.23, "correction_included_in_hse06_ev": 0.28, "bonds_of_the_added_Al": "O at 1.83, O at 1.86, O at 1.89, O at 1.92, O at 1.95 Å", "atoms_with_most_spin": [{"atom": "Ti88", "spin": 0.85, "from_the_added_atom_angstrom": 5.8, "bonds": "O at 1.98, O at 2.09, O at 2.10, O at 2.10, O at 2.12, O at 2.19, O at 2.27 Å"}, {"atom": "Ti94", "spin": 0.82, "from_the_added_atom_angstrom": 4.9, "bonds": "O at 1.95, O at 1.96, O at 1.98, O at 2.00, O at 2.07 Å"}], "other_minima": [{"uncorrected_energy_over_this_in_hse06_ev": 0.86, "unpaired_electrons": 0}], "unpaired_electrons_tried_in_either_method": [0, 2], "starts": {"HSE06": 2, "r²SCAN": 19}, "largest_force_ev_per_angstrom": 0.02, "relaxed_positions_of_atoms_that_moved_over_0.15_angstrom": {"O2": [4.38, 3.71, 3.97], "O7": [5.3, 7.81, 10.11], "O10": [9.38, 1.61, 1.52], "O13": [9.45, 1.34, 4.2], "O15": [6.64, 1.43, 4.14], "O16": [5.98, 8.44, 1.59], "O21": [1.35, 2.4, 2.6], "O26": [8.2, 3.15, 3.08], "O28": [8.73, 2.67, 9.14], "O41": [6.63, 1.3, 1.09], "O47": [3.4, 1.69, 4.75], "O51": [4.08, 1.92, 1.32], "O57": [7.49, 10.45, 2.73], "O65": [5.98, 3.99, 2.15], "O68": [3.42, 6.84, 1.48], "Ti75": [4.43, 5.07, 2.49], "Ti91": [8.31, 2.68, 5.05], "Ti96": [5.59, 2.87, 0.67], "Al109": [7.75, 1.43, 2.53]}}]}